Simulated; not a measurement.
{"formula": "Zn2SnO4", "space_group": "P4_122", "property": "a dopant's or impurity's charge states, levels and formation energy", "of": {"defect": "Y on Zn's site", "site": ["Zn", "4c", 0.2538, 0.2538, 0.375]}, "series": ["Guests on Zn's site in Zn2SnO4 (P4_122)", "Y on Zn's site in different crystals"], "results": {"r²SCAN": {"method": {"name": "r²SCAN supercell at one k-point, searched from several starting structures in PBEsol, corrected for its size, and set against HSE06's band edges, with the energies of the states that are stable or nearly so from a larger supercell of 280 atoms", "program": "VASP 6.6.1 for the supercells and the alignment of the band edges, and our DFT code for the host's permittivities, gap in HSE06 and competing phases, with our own scripts for the search, the relaxations and the size correction", "known_error": "As it's run here, 16 levels of single donors were 0.12 eV from measured ones on average, or 39% of their mean depth. It gave no value for 4 more, which may be the harder ones. The tests of the method as it's run here weren't blind: the calculation, and our rules for which values count, were refined after results on those cases had been seen, though nothing was fitted to them. With earlier builds and no larger supercell, a blind test missed our pass mark on 20 donors, whose depths were 0.15 eV from measured ones on average (75% of the mean depth). Formation energies were checked only for 8 interstitial 3d metals in Si, and were 0.43 eV (16%) from measured ones on average, and mostly too low.", "formation_energies": "They are VASP's, all lowered by 0.04 eV, which is our DFT code's difference from it on single points at a charge of +1, each with its own elements. That is because VASP's PAW files here are lighter."}, "values": {"host_band_gap_in_HSE06_eV": 3.27, "stable_charges": [1, 0], "further_charges_may_be_stable": true, "transition_levels": [{"charges": "+1/0", "rests_on": "a hydrogen-like model with r²SCAN's band mass", "above_valence_band_eV": 3.24, "below_conduction_band_eV": 0.03, "kind": "shallow donor"}], "formation_energy_with_fermi_level_at_valence_band_top_eV": {"+1": -7.18, "0": -3.94}, "formation_energy_with_fermi_level_in_mid_gap_eV": -5.55, "growth_for_these_energies": {"chemical_potentials_from_elements_at_0_K_eV": {"Y": 0.0, "Zn": 0.0}}}, "bader_charges": {"method": "Bader's partition of r²SCAN's density in our DFT code, on VASP's structures and spins, in units of e. They are usually much smaller than formal charges.", "by_the_cell's_charge": {"+1": {"guest": 2.23, "atom_that_it_replaces": 1.35, "nearest_neighbours": [{"element": "O", "count": 4, "mean_charge": -1.36, "in_the_perfect_crystal": -1.31}]}}}, "second_code": {"method": "Our DFT code repeated the stable states in r²SCAN as single points on VASP's structures and spins, with its own PAW files and its own energies of the elements. It then searched each for a lower electronic state, with the spin free and the atoms held. The structures, the band edges, any change in a larger supercell and any hydrogen-like estimate are taken from the first calculation, so those aren't checked.", "formation_energy_from_the_elements_in_mid_gap": {"VASP_eV": -5.51, "dft_eV": -5.55, "difference_as_percent": -0.7}, "search_by_charge": {"+1": "It found no state more than 0.05 eV lower."}}}, "HSE06": {"method": {"name": "HSE06 supercell at one k-point, with the atoms relaxed from where r²SCAN left them after a search in PBEsol, and corrected for its size, with r²SCAN's changes of energy in a larger supercell of 280 atoms", "program": "Our DFT code, after the semilocal runs in VASP 6.6.1, with our own scripts for the search, the relaxations and the size correction", "known_error": "As it's run here, 19 levels of single donors were 0.10 eV from measured ones on average, or 32% of their mean depth. It gave no value for 1 more, which may be the harder ones. The tests of the method as it's run here weren't blind: the calculation, and our rules for which values count, were refined after results on those cases had been seen, though nothing was fitted to them. With an earlier build of VASP, no larger supercell and the atoms held, a blind test missed our pass mark on 20 donors, whose depths were 0.13 eV from measured ones on average (59% of the mean depth)."}, "values": {"host_band_gap_eV": 3.31, "stable_charges": [1, 0], "further_charges_may_be_stable": true, "transition_levels": [{"charges": "+1/0", "rests_on": "a hydrogen-like model with r²SCAN's band mass", "above_valence_band_eV": 3.28, "below_conduction_band_eV": 0.03, "kind": "shallow donor"}]}}, "DD-RSH-CAM": {"method": {"name": "DD-RSH-CAM supercell at one k-point, with the atoms relaxed from where r²SCAN left them after a search in PBEsol, and corrected for its size, with r²SCAN's changes of energy in a larger supercell of 280 atoms", "program": "Our DFT code, after the semilocal runs in VASP 6.6.1, with our own scripts for the search, the relaxations and the size correction", "known_error": "As it's run here, 20 levels of single donors were 0.15 eV from measured ones on average, or 50% of their mean depth, and mostly too deep. The tests of the method as it's run here weren't blind: the calculation, and our rules for which values count, were refined after results on those cases had been seen, though nothing was fitted to them. With an earlier build of VASP, no larger supercell and the atoms held, a blind test missed our pass mark on 17 donors, whose depths were 0.19 eV from measured ones on average (79% of the mean depth)."}, "values": {"host_band_gap_eV": 4.78, "stable_charges": [1, 0], "further_charges_may_be_stable": true, "transition_levels": [{"charges": "+1/0", "rests_on": "a hydrogen-like model with r²SCAN's band mass", "above_valence_band_eV": 4.75, "below_conduction_band_eV": 0.03, "kind": "shallow donor"}]}}}, "agreement": "The functionals r²SCAN, HSE06 and DD-RSH-CAM agree that this defect can turn positive (a donor level), and that it is stable at a charge of +1 and 0. A level counts here however deep it is, and needn't dope the crystal. Further charges may be stable in each. The one level that can be compared is (+1/0): r²SCAN, HSE06 and DD-RSH-CAM make it shallow by the same hydrogen-like model, and differ by under 1% of the gap. These results aren't independent: the hybrids start from r²SCAN's structures and spins, or from each other's, and try no other charge, and r²SCAN takes HSE06's band edges.", "formation_energy_from_the_elements_in_mid_gap": {"about": "The guest comes from its element at 0 K, and any atom that it replaces returns to its own, so no compound limits their chemical potentials. The Fermi level is in the middle of HSE06's gap, and each method has its own lowest charge there. The elements have r²SCAN's structures and magnetic orders in each method, but for weak moments and moves worth under 0.05 eV, and any change that r²SCAN found in a larger supercell is added in each. Unless it's noted otherwise, the r²SCAN and rev-vdW-DF2 values are VASP's, shifted by our DFT code's difference from it on single points in r²SCAN. The HSE06 value comes from the same code and supercells as its levels, with no dispersion forces. The rev-vdW-DF2 value comes from single points in VASP on r²SCAN's structures and spins, at each charge within 0.5 eV of the lowest in r²SCAN. HSE06's and rev-vdW-DF2's formation energies haven't been checked against measurements. HSE06's value rests on elemental Y, and a hybrid is poorly suited to a metal with partly filled d bands.", "r²SCAN": {"program": "VASP, shifted towards our DFT code", "charge": 1, "energy_eV": -5.55}, "HSE06": {"program": "our DFT code", "charge": 1, "energy_eV": -5.48, "by_charge_with_fermi_level_at_valence_band_top_eV": {"+1": -7.14}}, "rev-vdW-DF2": {"program": "VASP, shifted towards our DFT code", "charge": 1, "energy_eV": -5.26}, "agreement": {"on_the_sign": "they agree", "spread_eV": 0.29, "spread_as_percent_of_the_mean_size": 5}}, "explaining_quantities": {"about": "These are for the first supercell, and the charges that came out stable, except those whose energy is only an estimate. Each functional relaxes from the last one's structure, and stops once it's predicted to gain under 8 meV more (16 in r²SCAN, after its first step), so distances may be a few hundredths of an Å off its own minimum, or still the last one's. One k-point can split bonds that should be equal, by as much as 6% for a soft centre in a narrow gap, and so a splitting of that size doesn't show a real distortion. A guest's move off its site may be false too. Orbitals are Kohn–Sham ones at the supercell's one k-point, which misses the band edges, and count from that functional's own valence-band top with no correction for the cell's charge, so they aren't transition levels. The nearest atoms needn't all be bonded.", "host_band_edges_on_r²SCAN's_structure_with_the_mean_potentials_aligned": {"r²SCAN": {"valence_band_top_eV": 0.0, "conduction_band_bottom_eV": 2.01}, "HSE06": {"valence_band_top_eV": -0.96, "conduction_band_bottom_eV": 2.31}}, "host_static_permittivity_in_r²SCAN_principal_values": [10.9, 10.9, 10.9], "r²SCAN": {"moments_and_shares": "within VASP's atomic spheres", "nearest_atoms_of_the_replaced_atom_Å": {"O": [1.97, 1.97, 2.01, 2.02]}, "by_charge": {"+1": {"nearest_atoms_Å": {"O": [2.11, 2.11, 2.14, 2.15]}, "guest_off_its_site_Å": 0.02, "largest_move_of_a_host_atom_Å": 0.15, "the_cell's_moment_μB": 0, "highest_filled_orbital": {"eV": -0.08, "percent_on_the_guest": 0}, "lowest_empty_orbital": {"eV": 2.73, "percent_on_the_guest": 1}}}}, "HSE06": {"moments_and_shares": "Hirshfeld's and Voronoi's, in our DFT code", "nearest_atoms_of_the_replaced_atom_Å": {"O": [1.98, 1.98, 2.02, 2.02]}, "by_charge": {"+1": {"nearest_atoms_Å": {"O": [2.1, 2.1, 2.13, 2.14]}, "guest_off_its_site_Å": 0.02, "largest_move_of_a_host_atom_Å": 0.13, "the_cell's_moment_μB": 0, "highest_filled_orbital": {"eV": -0.07, "percent_on_the_guest": 0}, "lowest_empty_orbital": {"eV": 4.03, "percent_on_the_guest": 1}}}}, "DD-RSH-CAM": {"moments_and_shares": "Hirshfeld's and Voronoi's, in our DFT code", "nearest_atoms_of_the_replaced_atom_Å": {"O": [1.99, 1.99, 2.03, 2.03]}, "by_charge": {"+1": {"nearest_atoms_Å": {"O": [2.1, 2.1, 2.13, 2.14]}, "guest_off_its_site_Å": 0.02, "largest_move_of_a_host_atom_Å": 0.12, "the_cell's_moment_μB": 0, "highest_filled_orbital": {"eV": -0.07, "percent_on_the_guest": 0}, "lowest_empty_orbital": {"eV": 5.52, "percent_on_the_guest": 1}}}}}, "structure": {"host": {"relaxed_in": "r²SCAN", "relaxed_by": "our DFT code", "cell": {"a": 6.133, "c": 8.615}, "sites": [["Zn", "4a", 0, 0.225, 0], ["Zn", "4c", 0.2538, 0.2538, 0.375], ["Sn", "4b", 0.5, 0.2339, 0], ["O", "8d", 0.0103, 0.2554, 0.7561], ["O", "8d", 0.2574, 0.4776, 0.9901]], "starting_structure": "a calculated one from the Alexandria database"}, "defect_in_r²SCAN": {"supercell_vectors_Å": [[6.133, 6.133, -8.615], [6.133, -6.133, -8.615], [-6.133, 6.133, -8.615]], "the_16_nearest_atoms_from_the_guest_by_charge_Å": {"+1": [["O", 0.01, -1.73, 1.2], ["O", -1.73, 0.01, -1.2], ["O", 0.02, 1.74, 1.23], ["O", 1.75, 0.01, -1.24], ["O", 2.97, 1.64, 0.97], ["O", 1.64, 2.97, -0.98], ["O", -1.61, 2.97, -1.03], ["O", 2.98, -1.61, 1.02], ["O", -1.46, 0.03, 3.25], ["O", 0.03, -1.47, -3.25], ["Zn", -1.58, -3.01, 1.1], ["Zn", -3.01, -1.58, -1.1], ["O", 0.05, 1.37, -3.31], ["O", 1.37, 0.04, 3.31], ["Sn", -3.07, 1.54, -1.11], ["Sn", 1.55, -3.07, 1.11]]}}}, "notes": {"on all the methods": ["Charges from +1 to −1 were calculated, in a supercell of 112 atoms whose images lie 12.2 Å apart. There, at one mean-value k-point, away from Γ, VASP relaxed 26 defect structures with PBEsol, and then, with r²SCAN, the best at each charge that the defect held. A relaxation stops, often at its first step in the second functional, once it is predicted to gain under 4 meV more in the first or 8 meV in the second (16 after its first step), and that gain is counted. One that runs out of steps may have up to 50 meV left. The size correction (after Kumagai and Oba) uses a static permittivity of 10.9. Of the structures in PBEsol, 4 began from random distortions on the reported site, at a charge of +1. Where PBEsol left other forms near the best there, the lowest few were relaxed in r²SCAN too. That stage found no clearly lower state that is counted. Each of two sites of Zn had its own search through the charges. The numbers here are for the site Zn2, on which the defect costs least in r²SCAN, to within 0.05 eV, at a charge of +1.", "At a charge of −1 the extra electrons spread widely from each of the search's usual starting structures that settled in PBEsol, whose conduction band lies too low. So three distorted starting structures were relaxed again at a k-point where that band lies 0.85 eV higher. None gave a settled structure with those electrons localised in the gap. A DX centre isn't ruled out.", "The levels on the other site are only for information, and are from r²SCAN's energies in the first supercell, counted from HSE06's valence-band top. On Zn1 it costs 0.23 eV more in mid-gap, and has (+1/0) shallow, about 0.028 eV from the conduction-band bottom by a hydrogen-like model.", "Only the nearest neighbours are listed, so longer bonds may be left out.", "An element's sites are numbered in the order in which the structure lists them.", "Every value leaves out spin–orbit coupling, which in r²SCAN hardly changes the host's gap.", "The host was relaxed with its symmetry kept. On a coarser k-mesh that both codes took, VASP's gap with the supercell's PAW files differs from our DFT code's in HSE06 by −0.052 eV (−1.6%), and in DD-RSH-CAM by −0.070 eV (−1.5%). The conduction-band bottom is set by our DFT code's gap, so depths below it from VASP's cells would change by as much against VASP's own.", "DD-RSH-CAM's share of exact exchange comes from the electronic permittivity in r²SCAN, and wasn't made self-consistent. Fitted to the screening in the random-phase approximation on r²SCAN's bands, its inverse range is 1.46 Å⁻¹.", "The search can still miss a lower structure. In 91 settled defects of a random sample, twelve further random starting structures at each charge that they held lowered the least energy at some Fermi level by over 0.1 eV in 11, in r²SCAN's first supercell. The median of those falls was 0.4 eV (17% of the gap), and the largest 1.9 eV. Counting unstable charges too, 27 of 424 states fell by over 0.1 eV. This record's values include no such further random structures.", "To scale any error here, 0.1 eV is 3.1% of this crystal's gap in HSE06. The tests and other runs of ours that the methods' notes cite mostly used earlier builds of the programs."], "on r²SCAN": ["Aligned by the mean electrostatic potential, HSE06's valence-band top lies 0.96 eV below r²SCAN's, and its conduction-band bottom 0.30 eV above r²SCAN's, whose gap is 2.01 eV with the supercell's settings. Unless it is said below, a deep level stays put while those edges move, so its depth changes by that edge's shift.", "With r²SCAN, VASP also relaxed the states that are stable or nearly so in a larger supercell, of 280 atoms whose images lie 16.2 Å apart, and corrected them likewise. That changed their energies by −0.03 eV at +1. The results include those changes, while the structures are the first cell's. Any other charge takes the change of the nearest one that was repeated. Counting from the valence-band top, the first cell alone gave (+1/0) shallow, about 0.028 eV from the conduction-band bottom by a hydrogen-like model.", "The level (+1/0) is shallow: no deeper state of its electron was found by a search that began in PBEsol, and a hydrogen-like model with a calculated band mass of 0.25 free-electron masses binds it by roughly 0.028 eV.", "At a charge of +1, it has 4 O at 2.11 to 2.15 Å, where Zn had 4 O at 1.97 to 2.02 Å.", "HSE06 often makes so wide a gap too narrow, by a few tenths of an eV or, in the widest, by over 2 eV, so levels may lie further from one edge or both than is given, and one just inside the true gap may be missed. The edges' error also passes into the formation energies of charged states, and of those with a shallow or localised carrier.", "The formation energies count from the elements at 0 K, and not from a real growth, since a compound that limits that is held out so that predictions can be checked on it. So they don't tell how readily the defect forms, and may be below zero."], "on HSE06": ["Our DFT code then relaxed the perfect cell and two of the defect's structures in HSE06, on the same lattice. The perfect cell's atoms moved by up to 0.02 Å, which gained 0.13 eV, and the defect's structures were given the same moves beforehand. The valence-band top and the gap of 3.31 eV are HSE06's by our DFT code for the crystal's own cell, whose atoms were relaxed likewise, but on a k-mesh and with its symmetry kept. That widened the gap by 0.04 eV.", "At each structure's end our DFT code searched for a lower electronic state, with the net spin free. The atoms were held in that search, so it can miss a state that is lower only once they have moved. For the states that count it found none more than 0.03 eV lower.", "With r²SCAN, VASP also relaxed the states that are stable or nearly so in a larger supercell, of 280 atoms whose images lie 16.2 Å apart, and corrected them likewise. That changed their energies by −0.03 eV at +1. HSE06 wasn't run in that cell, and its energies at those charges are given the same changes. Any other charge takes the change of the nearest one that was repeated.", "As the Fermi level rises through the gap, the defect's charge goes from +1 to 0. (+1/0) is shallow: no deeper state of its electron was found, and a hydrogen-like model with a calculated band mass of 0.25 free-electron masses binds it by roughly 0.028 eV. No negative state was found to be stable in the gap.", "Counting from the valence-band top, the study from r²SCAN's energies, in HSE06's gap of 3.27 eV on r²SCAN's structure, has (+1/0) shallow, about 0.028 eV from the conduction-band bottom by a hydrogen-like model.", "At a charge of +1, it has 4 O at 2.10 to 2.14 Å, where Zn had 4 O at 1.98 to 2.02 Å.", "In HSE06 some of the charge is in a band at a charge of 0, so that state is left out.", "The defect's own relaxation in HSE06 gained 0.04 eV at +1.", "These further numbers aren't settled. A state at a charge of 0 isn't counted, since some of the charge is in a band. If it is counted, then by HSE06's own states, at +1 and 0, (+1/0) lies 0.50 eV inside the conduction band. The energy of so spread an electron depends on the cell. At its one k-point, the perfect crystal's lowest empty level lies 0.71 eV above the conduction-band bottom, and the electron gains up to 0.10 eV by exchange with itself.", "A shallow level's depth isn't the hybrid's own, since the model takes the mass and permittivity that the study in r²SCAN used. HSE06 often makes so wide a gap too narrow, by a few tenths of an eV or, in the widest, by over 2 eV, so levels may lie further from one edge or both than is given, and one just inside the true gap may be missed."], "on DD-RSH-CAM": ["Our DFT code then relaxed the perfect cell and two of the defect's structures in DD-RSH-CAM, on the same lattice. The perfect cell's atoms moved by up to 0.04 Å, which gained 0.55 eV, and the defect's structures were given the same moves beforehand. The valence-band top and the gap of 4.78 eV are DD-RSH-CAM's by our DFT code for the crystal's own cell, whose atoms were relaxed likewise, but on a k-mesh and with its symmetry kept. That widened the gap by 0.08 eV. DD-RSH-CAM's share of exact exchange falls from 100% at short range to 24% at long range, which is the inverse of the crystal's electronic permittivity, and is half way between at 0.3 Å.", "At each structure's end our DFT code searched for a lower electronic state, with the net spin free. The atoms were held in that search, so it can miss a state that is lower only once they have moved. For the states that count it found none more than 0.03 eV lower.", "With r²SCAN, VASP also relaxed the states that are stable or nearly so in a larger supercell, of 280 atoms whose images lie 16.2 Å apart, and corrected them likewise. That changed their energies by −0.03 eV at +1. DD-RSH-CAM wasn't run in that cell, and its energies at those charges are given the same changes. Any other charge takes the change of the nearest one that was repeated.", "As the Fermi level rises through the gap, the defect's charge goes from +1 to 0. (+1/0) is shallow: no deeper state of its electron was found, and a hydrogen-like model with a calculated band mass of 0.25 free-electron masses binds it by roughly 0.028 eV. No negative state was found to be stable in the gap.", "Counting from the valence-band top, the study from r²SCAN's energies, in HSE06's gap of 3.3 eV, has (+1/0) shallow, about 0.028 eV from the conduction-band bottom by a hydrogen-like model.", "At a charge of +1, it has 4 O at 2.10 to 2.14 Å, where Zn had 4 O at 1.99 to 2.04 Å.", "In DD-RSH-CAM some of the charge is in a band at a charge of 0, so that state is left out.", "The defect's own relaxation in DD-RSH-CAM gained 0.05 eV at +1.", "These further numbers aren't settled. A state at a charge of 0 isn't counted, since some of the charge is in a band. If it is counted, then by DD-RSH-CAM's own states, at +1 and 0, (+1/0) lies 0.21 eV inside the conduction band. The energy of so spread an electron depends on the cell. At its one k-point, the perfect crystal's lowest empty level lies 0.74 eV above the conduction-band bottom, and the electron gains up to 0.40 eV by exchange with itself.", "A shallow level's depth isn't the hybrid's own, since the model takes the mass and permittivity that the study in r²SCAN used. In our tests on oxides of Zn, Cd or main-group metals, DD-RSH-CAM's gap was usually wider than the measured one, in nine of them by 0.7 eV on average. So this gap may be too wide, and levels may lie nearer one edge or both than is given."]}, "run_times": ["HSE06 single point, with a search for lower states, in our DFT code (112 atoms): 18 s on one H100.", "HSE06 relaxation, with a search for lower states, in our DFT code (112 atoms): 21 s on one H200.", "HSE06 band edges of the host in our DFT code (28 atoms): 30 s on 16 vCPUs (AMD EPYC).", "HSE06 relaxation of the host's own cell in our DFT code (28 atoms): 87 s on 8 vCPUs (AMD EPYC).", "HSE06 band edges of the host in our DFT code (28 atoms): 61 s on 8 vCPUs (AMD EPYC).", "HSE06 relaxation, with a search for lower states, in our DFT code, 2 runs (112 atoms): 476 to 793 s each on 16 vCPUs (AMD EPYC).", "DD-RSH-CAM single point, with a search for lower states, in our DFT code (112 atoms): 419 s on 16 vCPUs (AMD EPYC).", "DD-RSH-CAM relaxation, with a search for lower states, in our DFT code, 3 runs (112 atoms): 544 to 2,919 s each on 16 vCPUs (AMD EPYC, Intel Xeon).", "DD-RSH-CAM band edges of the host in our DFT code (28 atoms): 41 s on 16 vCPUs (AMD EPYC).", "DD-RSH-CAM relaxation of the host's own cell in our DFT code (28 atoms): 169 s on 8 vCPUs (Intel Xeon).", "DD-RSH-CAM band edges of the host in our DFT code (28 atoms): 123 s on 8 vCPUs (AMD EPYC).", "HSE06 single point of a reference in our DFT code, 2 runs (2 atoms): 28 to 32 s each on 8 vCPUs (AMD EPYC).", "r²SCAN single point, with a search for lower states, in our DFT code, 2 runs (112 atoms): 63 to 93 s each on 16 vCPUs (Intel Xeon).", "r²SCAN single point of a reference in our DFT code, 2 runs (2 atoms): 6 to 11 s each on 8 vCPUs (AMD EPYC, Intel Xeon)."]}